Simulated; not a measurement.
{"formula": "Na3HoI6", "space_group": "C2", "property": "refractive index and optical absorption", "method": {"name": "r²SCAN+rVV10 by independent particles, moved to HSE06's gap, without excitons, local fields, phonons or spin–orbit coupling", "program": "our DFT code", "known_error": "We have no test with 4f electrons held in the core, and in our tests on 54 other crystals with direct gaps over 1.2 eV, it missed the refractive index measured below the gap by 3% on average."}, "notes": ["If p, d or f levels of I form a band edge, spin–orbit coupling mixes them, which can brighten a weak or forbidden transition, though not one that parity forbids, and can shrink the spread between polarisations. The 4f electrons of Ho are held in the core, so every transition from or to them is missing, and the real crystal can absorb light below these onsets.", "The onsets rest on HSE06's gap, which is too narrow in such halides, and leave out excitons, which lower a real edge and so take back part of that error. In our tests on five, that gap lay from 1.5 eV under the measured edge of absorption to 0.3 above it.", "Coordinates of k are in the reciprocal axes of the conventional cell.", "The remaining notes are on the crystal's structure and ground state.", "Ho is calculated as trivalent, with its 4f electrons held in the core, so their moment and levels are left out. Its PAW file is pslibrary's, regenerated with an added f projector that was set by agreement with VASP.", "The gap in r²SCAN+rVV10 is usually too narrow, but the 4f levels that are left out, above all Pr's and Tb's, can really lie inside a wide gap, and make the real one narrower still.", "With spin–orbit coupling a gap in r²SCAN+rVV10 is usually too narrow, so it needn't be nearer the real one than the gap without.", "The ground state's values with spin–orbit coupling are our DFT code's without it, plus the changes that VASP finds in r²SCAN, since our DFT code can't add it with our PAW files that hold 4f electrons in the core."], "caution": "Some of these results are doubtful; see the notes after them.", "structure": {"cell": {"a": 7.739, "b": 13.327, "c": 7.681, "beta": 110.08}, "sites": [["Na", "2a", 0, 0, 0], ["Na", "2a", 0, 0.3352, 0], ["Na", "2b", 0, 0.4965, 0.5], ["Ho", "2a", 0, 0.6681, 0], ["I", "4c", 0.2429, 0.5094, 0.2466], ["I", "4c", 0.2359, 0.6678, 0.7584], ["I", "4c", 0.2425, 0.8264, 0.2462]], "relaxed_in": "r²SCAN+rVV10", "starting_structure": "a calculated one, made by putting other elements into a structure from the Materials Project or the Crystallography Open Database and relaxing it with the learned potential PET-OMat"}, "values": {"refractive_index_at_long_wavelengths": 1.93, "electronic_permittivity": 3.71, "refractive_index_at_589_nm": 1.99, "birefringence_at_long_wavelengths": 0.006, "birefringence_at_589_nm": 0.007, "abbe_number": 21, "onset_of_direct_absorption_at_1_per_μm_eV": 4.57, "onset_above_band_gap_eV": 0.22, "onset_of_direct_absorption_at_10_per_μm_eV": 4.71, "direct_absorption_at_589_nm_per_μm": 0, "efficiency_of_an_ideal_solar_cell_0.5_μm_thick_by_direct_absorption_percent": 0.0}, "ground_state": {"method": "r²SCAN+rVV10", "program": "our DFT code", "energy_above_hull_meV_per_atom": 10, "magnetic_order_without_4f_moments": "none"}, "notes_on_the_results": {"notes": ["Every transition is moved up by 0.61 eV, which makes the least direct gap 4.41 eV, as in HSE06. The band gap in HSE06 is 4.34 eV, and without phonons nothing is absorbed between the two.", "The transition across r²SCAN+rVV10's least direct gap, at the zone-boundary point k = (0, 1, 0), is weak: its Kane energy 2|p|²/m is 0.11 eV, as a mean over polarisations. The first transition at that point whose mean Kane energy is 1 eV or more lies 0.71 eV higher.", "Some polarisation reaches 1 per μm at 4.48 eV, and at 4.62 eV all of them do, a spread of 0.14 eV. The first polarisation lies at 43° from a and the last along b, 90° apart.", "Up to 11 eV, the mean ε₂, smoothed by 0.1 eV, has peaks of 5.0 at 5.3 eV, 7.0 at 7.8 eV and 5.5 at 9.1 eV.", "Spin–orbit coupling, which is left out, narrows the least direct gap by an estimated 0.18 eV, and may move the onsets by as much.", "The remaining notes are on the crystal's structure and ground state.", "Learned potentials relaxed some other structures of this formula and put them higher, and DFT didn't calculate them, so one may still be lower.", "The ground state's band edges weren't searched for again with spin–orbit coupling, so its gap with that may be too wide."]}, "run_times": {"this_property": ["Our DFT code, HSE06 single point with band energies (10 atoms, 20 k-points, bands at 4 k-points): 1.9 min on 16 vCPUs (Intel Xeon).", "Our DFT code, r²SCAN+rVV10 single point with independent-particle optics (10 atoms, 60 k-points, 138 bands, k·p interpolation between the k-points): 2.8 min on 4 vCPUs (Intel Xeon).", "Our DFT code, r²SCAN+rVV10 single point with independent-particle optics (10 atoms, 60 k-points, 1 k-point for the optics, 35 empty bands): 97 s on 4 vCPUs (Intel Xeon).", "Together these used 48 vCPU-minutes."]}}